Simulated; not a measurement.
{"formula": "La8Rh3Ir", "space_group": "Cm", "property": "electric field gradients and quadrupole couplings", "method": {"name": "r²SCAN", "program": "dft", "known_error": "These runs use's own PAW data, which differ from the ground state's."}, "notes": ["The gradients are for atoms at rest. Vzz is the tensor's principal value of largest size. A coupling is the size of eQVzz/h, for the isotope's tabulated quadrupole moment Q (Stone, IAEA, INDC(NDS)-0833, 2021). A site's number counts its element's sites in the structure's order.", "Spin–orbit coupling is left out, which can move the gradients at and beside Ir. In our tests it moved some heavy elements' by next to nothing, and Bi's in Bi₂Se₃ by over half."], "caution": "Some of these results are doubtful; see the notes after them.", "values": {"sites": {"La1": {"Vzz_1e21_V_per_m2": 2.46, "asymmetry": 0.46, "isotope": "139La", "quadrupole_coupling_size_MHz": 12.2, "highest_NQR_line_MHz": 2.56}, "La2": {"Vzz_1e21_V_per_m2": -2.51, "asymmetry": 0.7, "isotope": "139La", "quadrupole_coupling_size_MHz": 12.5, "highest_NQR_line_MHz": 2.53}, "La3": {"Vzz_1e21_V_per_m2": 1.66, "asymmetry": 0.03, "isotope": "139La", "quadrupole_coupling_size_MHz": 8.27, "highest_NQR_line_MHz": 1.77}, "La4": {"Vzz_1e21_V_per_m2": 2.26, "asymmetry": 0.93, "isotope": "139La", "quadrupole_coupling_size_MHz": 11.3, "highest_NQR_line_MHz": 2.19}, "La5": {"Vzz_1e21_V_per_m2": 2.6, "asymmetry": 0.74, "isotope": "139La", "quadrupole_coupling_size_MHz": 13.0, "highest_NQR_line_MHz": 2.62}, "La6": {"Vzz_1e21_V_per_m2": -2.2, "asymmetry": 0.92, "isotope": "139La", "quadrupole_coupling_size_MHz": 11.0, "highest_NQR_line_MHz": 2.13}, "Rh1": {"Vzz_1e21_V_per_m2": -9.01, "asymmetry": 0.21}, "Rh2": {"Vzz_1e21_V_per_m2": -9.28, "asymmetry": 0.23}, "Ir": {"Vzz_1e21_V_per_m2": -17.8, "asymmetry": 0.35, "Vzz_axis": "at 83° to its shortest bond (to La)", "isotope": "191Ir", "quadrupole_coupling_size_MHz": 352, "highest_NQR_line_MHz": 179}}}, "structure": {"cell": {"a": 14.398, "b": 8.627, "c": 6.462, "beta": 108.2}, "sites": [["La", "2a", 0.0011, 0, -0.0006], ["La", "2a", 0.2418, 0, 0.4375], ["La", "2a", 0.5, 0, 0], ["La", "2a", 0.742, 0, 0.4363], ["La", "4b", 0.0414, 0.2493, 0.5531], ["La", "4b", 0.2838, 0.2504, 0.989], ["Rh", "2a", 0.6618, 0, 0.8142], ["Rh", "4b", 0.1217, 0.2518, 0.1747], ["Ir", "2a", 0.1601, 0, 0.8056]], "relaxed_in": "r²SCAN", "starting_structure": "a calculated one from the Alexandria database"}, "ground_state": {"method": "r²SCAN", "program": "dft", "energy_above_hull_meV_per_atom": 48, "magnetic_order": "none"}, "notes_on_the_results": {"notes": ["By Löwdin's projections in the DFT code, Ir's d orbitals hold 8.03 electrons, and dxy + dx²−y² − (dxz + dyz)/2 − dz² is −0.02, with z along the axis of Vzz. These counts move charge from anions to cations, so they compare only between sites with like neighbours, and to about 0.03 electron. A positive imbalance makes Vzz more positive, but uneven p orbitals, which aren't counted, often outweigh it.", "The gradient at Ir is less sure than the known error says.", "At La1, La2, La3, La4, La5, La6, Rh1 and Rh2, a coarser mesh of k-points may change the gradient by up to a quarter, or by 0.04 × 10²¹ V/m² where it is small.", "Where the asymmetry is near 1, Vzz's sign and axis say little.", "The remaining notes are on the crystal's structure and ground state.", "Started from a learned potential's guess instead, DFT relaxes the crystal into another form, with space group C2/m and 32.41 Å³ per atom, which is 37 meV per atom lower, and which the energy above the hull doesn't count."]}, "run_times": {"this_property": ["r²SCAN single point with electric field gradients (12 atoms, 512 k-points): 8.7 min on 4 vCPUs (Intel Xeon).", "r²SCAN single point with electric field gradients on a coarser k-mesh as a check (12 atoms, 240 k-points): 4.5 min on 4 vCPUs (Intel Xeon).", "r²SCAN single point (12 atoms, 240 k-points): 30 s on 16 vCPUs (AMD EPYC).", "Together these used 61 vCPU-minutes."]}}